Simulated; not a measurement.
{"formula": "Fr3Ag2F6", "space_group": "I4/mmm", "property": "band gap", "method": {"name": "HSE06, without phonons or spin–orbit coupling", "program": "dft", "known_error": "In our tests HSE06 left no gap in two magnets that are measured to have one of about 1 eV or more."}, "notes": ["The calculation keeps the crystal's symmetry, so it could miss a gap that needs orbitals or charges to order, or atoms to pair.", "The remaining notes are on the crystal's structure and ground state.", "Nearly all the compounds of Fr from which the hull is built are copies of like elements' compounds, so a missing competing phase is likelier than usual.", "Without a U, r²SCAN can turn an insulating oxide or halide with moments into a metal.", "r²SCAN can give a metal moments that are too large, or that the real one lacks, and can choose the wrong order."], "caution": "The crystal's structure or ground state is in some doubt; see the notes after the results.", "structure": {"cell": {"a": 4.41, "c": 24.899}, "sites": [["Fr", "2a", 0, 0, 0], ["Fr", "4e", 0, 0, 0.1861], ["Ag", "4e", 0, 0, 0.4032], ["F", "4e", 0, 0, 0.3087], ["F", "8g", 0, 0.5, 0.0869]], "relaxed_in": "r²SCAN", "starting_structure": "a guess, made by putting other elements into another crystal's structure, with its cell estimated from like compounds, by learned potentials and a fit to DFT's volumes"}, "values": {"band_gap_eV": 0.0, "sizes_of_the_largest_moments_within_atomic_spheres_μB": {"Ag": 0.27}}, "ground_state": {"method": "r²SCAN", "program": "dft", "energy_above_hull_meV_per_atom": 23, "band_gap_eV": 0.0, "band_gap_with_spin_orbit_eV": 0.0, "magnetic_order": "antiferromagnetic", "kind_of_order_is_decided_in_this_method": false}, "notes_on_the_results": {"notes": ["The remaining notes are on the crystal's structure and ground state.", "The magnetic order is undecided, since the lowest states are too close to rank with confidence."]}, "run_times": {"this_property": ["HSE06 single point with band energies (22 atoms, 10 k-points, bands at 3 k-points, spin-polarised): 42 s on 32 vCPUs (Intel Xeon).", "PBEsol+U single point (22 atoms, 10 k-points, spin-polarised): 39 s on 4 vCPUs (Intel Xeon).", "HSE06 single point (22 atoms, 10 k-points, spin-polarised): 38 s on 32 vCPUs (Intel Xeon).", "Together these used 45 vCPU-minutes."]}}